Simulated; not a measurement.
{"formula": "Cu2ZnSnS4", "space_group": "P-42c", "property": "band gap under pressure", "method": {"name": "r²SCAN, from cells of slightly less and more volume with the shape and atoms relaxed, at 0 K", "program": "dft", "known_error": "In our tests of r²SCAN on nine mostly stiff crystals without moments, the gap's dE/d ln V was on average 1.0 eV from the measured one and its dE/dP 7 meV per GPa, though a soft crystal's error per GPa can be many times that."}, "notes": ["The slopes leave out spin–orbit coupling, which can change them.", "The remaining notes are on the crystal's structure and ground state.", "r²SCAN puts Cu's and Ag's filled d levels too high, so such a compound's gap is typically 0.6 to 1.1 eV too narrow, and can close."], "structure": {"cell": {"a": 5.414, "c": 10.822}, "sites": [["Cu", "2b", 0.5, 0, 0.25], ["Cu", "2e", 0, 0, 0], ["Zn", "2f", 0.5, 0.5, 0], ["Sn", "2d", 0, 0.5, 0.25], ["S", "8n", 0.235, 0.2571, 0.6209]], "relaxed_in": "r²SCAN", "starting_structure": "a calculated one from the Open Quantum Materials Database"}, "values": {"gap_slope_with_pressure_meV_per_GPa": 39.0, "gap_slope_with_log_volume_eV": -3.01, "least_direct_gap_slope_with_log_volume_eV": -3.01, "hydrostatic_bulk_modulus_GPa": 77.2}, "measured": ["Measured on Cu2ZnSnS4 (ordered kesterite, I-4): bulk modulus 74 GPa (300 K, high-pressure powder XRD)."], "ground_state": {"method": "r²SCAN", "program": "dft", "energy_above_hull_meV_per_atom": 3, "band_gap_eV": 0.45, "band_gap_with_spin_orbit_eV": 0.45, "magnetic_order": "none"}, "notes_on_the_results": {"notes": ["With 2% less and more volume (steps of 0.02 in ln V), and the shape and atoms relaxed, the pressure changes by +1.62 and −1.47 GPa, which is a bulk modulus of 77.2 GPa. Each 1% of volume changes a by 0.34% and c by 0.32%.", "The r²SCAN gap changes by +62 meV when squeezed and by −59 meV when stretched, so dE/d ln V is −3.01 eV and dE/dP is 39.0 meV per GPa.", "The gap stays direct, so the least direct gap has nearly the same slope."]}, "run_times": {"this_property": ["r²SCAN relaxation in a fixed cell, 5 runs (16 atoms, 128 k-points): from 11 s (1 step) to 30 s (3 steps) on 16 vCPUs (AMD EPYC), summing to 89 s.", "r²SCAN single point with band energies, 3 runs (16 atoms, 64 k-points, bands at 15 k-points): 22 to 25 s each on 4 vCPUs (AMD EPYC), summing to 69 s.", "Together these used 28 vCPU-minutes."]}}